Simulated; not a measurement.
{"formula": "Ti5CuGa4", "space_group": "P4/mmm", "property": "Bader charges", "method": {"name": "r²SCAN, with Bader's analysis of the density", "program": "our DFT code", "known_error": "In our tests on over 100 crystals, our DFT code's and VASP's mean charges of an element differed by 0.01 e in the median, and by about 0.3 e at most, in perchlorates, where our DFT code's match a calculation with all the electrons."}, "notes": ["Sites are numbered by element in the order of the structure's list, and are given only where an element's atoms differ by 0.05 e or more.", "A Bader charge is not an oxidation state: in a salt it's usually smaller, and in an alloy it also counts how the atoms share the space.", "Our own script averages the atoms' charges, and gives any maximum of the density on a bond between two like atoms of a non-metal or metalloid to those atoms.", "Electrons between the atoms, as in an electride, count as an atom's unless the density has a maximum there.", "The remaining notes are on the crystal's structure and ground state.", "r²SCAN can give a metal moments that are too large, or that the real one lacks, and can choose the wrong order."], "caution": "The crystal's structure or ground state is in some doubt; see the notes after the results.", "values": {"mean_charges_e": {"Ti": 1.0, "Cu": -1.13, "Ga": -0.96}, "charges_of_unlike_sites_e": {"Ti1": 0.95, "Ti2": 0.95, "Ti3": 1.07}, "mean_basin_volumes_Å3": {"Ti": 11.8, "Cu": 17.3, "Ga": 19.0}}, "structure": {"cell": {"a": 2.791, "c": 19.521}, "sites": [["Ti", "1a", 0, 0, 0], ["Ti", "2g", 0, 0, 0.2033], ["Ti", "2g", 0, 0, 0.406], ["Cu", "1d", 0.5, 0.5, 0.5], ["Ga", "2h", 0.5, 0.5, 0.1016], ["Ga", "2h", 0.5, 0.5, 0.3043]], "relaxed_in": "r²SCAN", "starting_structure": "a calculated one from the Alexandria database"}, "ground_state": {"method": "r²SCAN", "program": "our DFT code", "energy_above_hull_meV_per_atom": 31, "magnetic_order": "antiferromagnetic"}, "notes_on_the_results": {"notes": ["The remaining notes are on the crystal's structure and ground state.", "In its magnetic order, a distortion strains the crystal by up to 0.3% and shifts atoms by up to 0.02 Å, which is averaged out in the structure that is given."]}, "run_times": {"this_property": ["Our DFT code, r²SCAN single point with Bader charges (40 atoms, 256 k-points, spin-polarised): 8.4 min on 16 vCPUs (AMD EPYC)."]}}